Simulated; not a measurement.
{"kind": "the pinning of a ferroelectric domain wall by a point defect", "material": "AlN", "phase": "wurtzite (P6₃mc), whose non-polar parent has flat hexagonal layers. That phase is assumed, and needn't be the stable one, nor switch in practice", "condition": "on its own relaxed lattice", "wall": "180° wall on (10-10), the zigzag inversion boundary IDB*", "defect": "Mg in place of Al paired with O in place of N, neutral", "site": "at (0.333, 0.667, 0) and (−0.333, 0.333, 0) of the non-polar parent's cell", "method": "Plane-wave PAW DFT at 0 K, with no applied field and no zero-point energy, in our DFT code, whose builds are named with the runs below. The main method is r²SCAN+rVV10, on whose forces the structures were relaxed. The periodic cell has 432 sites and two walls, and is 24 Å long. Its vectors are held at the clean cell's, midway through a step. The defect repeats every 12.4 Å along the wall, one to 185 Å², and every energy is for that area. One wall was put at 4 places, 2.7 Å apart. At each, the defect began on its own site, wherever the switching had carried that, and its diffusion wasn't searched. Deep in a domain the defect lies 8.1 Å or more from either wall. Each time DFT relaxed it, the learned potential PET-MAD then relaxed 11 shaken copies, and DFT tried the lowest other forms that it found, and those from the wall's other places, if any. A wall's stated distance leaves out any slide or lean of under a fifth of a step. At its lowest place, the host's moves and any empty site count from a clean cell whose wall lies only about there, which can shift them by 0.1 Å or more. A climbing elastic band joins each place to the next. It began on the clean wall's path, and on another too where PET-MAD found a lower one from other orders of the moving rows. The wall was held flat, so that all the rows of atoms in one plane reverse together, and PET-MAD proposed the band's steps. A wall that moves row by row meets lower barriers. The values in r²SCAN, PBEsol, LDA and HSE06 are single points on the main method's structures, stretched to each one's own lattice, which tend to agree better than separate relaxations would. Our DFT code's energies are on a shifted 2×2×1 k-mesh, at a cutoff of 540 eV (510 in HSE06). Its search for lower electronic states was on for each of those points, which were closed shells, without spin.", "numerical_checks": "For 55 cases in AlN, GaN and ZnO, a cell of 1.5 or 2 times the area, with longer columns, changed 54 bindings by 0.012 eV on average (7% of their mean size, and 0.15 eV at most, though some under 0.04 eV rose by half or more), and one by 0.22 eV, or 46% (GaN's N vacancy with a charge of +3, which took another form in the wider cell). But the barrier through the defect, less the clean wall's, fell in 46 of the 47 that have one, on average by about 100% of its mean size, and in nine enough to change its sign. For three defects in PbTiO₃, at 2.25 times the area, those two changes were 27% and 87%. For six at HfO₂'s Pbca wall, at twice the area, they were 7% and 104%, and for a charged vacancy the second changed sign. At another of HfO₂'s (010) walls three bindings fell by 8 to 38%, most for a charged vacancy that had held the wall partway through a step. So barriers, and such bindings, hold only for the cell that is named. Other walls of fluorites, and the niobates, hadn't been compared so. In 16 cases VASP's bindings on the same structures differed by 4% on average. Three times as many shaken copies changed none of 15 defects in AlN, HfO₂ and PbTiO₃ by over 1 meV, but shakes can miss a lower form altogether. Only fluorites can have had such starts, and the method says if they did. ", "series": ["The 180° wall on (10-10), the zigzag inversion boundary IDB*, in AlN, on its own relaxed lattice, with a defect at (0.333, 0.667, 0) and (−0.333, 0.333, 0) of the non-polar parent's cell, in a supercell of 432 sites, changing the defect", "The 180° wall on (10-10), the zigzag inversion boundary IDB*, in AlN, with Mg in place of Al paired with O in place of N, neutral, at (0.333, 0.667, 0) and (−0.333, 0.333, 0) of the non-polar parent's cell, changing the cell's width"], "lab_check": "No measured barrier or binding energy was found, nor any directly measured wall energy, so those are unchecked. The main method met five of six marks on walls' structure and gap, which were set beforehand. At GaN's (10-10) wall one domain's Ga layers lie 7.5 pm along c from the other's N layers, against a measured 8 ± 1 (7% less), and the wall expands by 4.7 pm, against 0 ± 4, which is the miss (1.7% of the planes' spacing; Labat et al., doi:10.1021/acsnano.5b03857). That plane is lower than (11-20), as is seen. The gap there is unchanged within 0.4%, where luminescence suggests a fall of 0.55% (arXiv:1607.04036). That met its mark only barely, so small changes of a gap shouldn't be trusted. In GaN with 31% Sc, the steps between facing columns are 2% larger for the metals, and 15% smaller for N, than those imaged in a film that its authors modelled at that share (arXiv:2312.08645).", "frame": "The wall lies in the xy plane, with the domain A above it and B below, and a step moves it upwards, so that B grows. From the non-polar parent, A's cations are shifted against its anions towards +x, and B's towards −x, and at a 90° wall both towards +z as well. A row is a line of atoms along x.", "meanings": "The binding energy is how far the lowest of the wall's places lies below the defect deep in the domain that it prefers. It's about zero or negative for a defect that repels the wall. The highest climb is the largest rise from any place to a later one as the wall passes, where steps beyond those calculated are taken to have the clean barrier.", "binding_energy_eV": {"r²SCAN+rVV10": 0.22, "r²SCAN": 0.215, "PBEsol": 0.214, "LDA": 0.221, "HSE06": 0.221}, "energy_deep_in_B_less_that_deep_in_A_eV": {"r²SCAN+rVV10": 0.0, "r²SCAN": 0.0, "PBEsol": 0.0, "LDA": 0.0, "HSE06": 0.0}, "clean_wall's_barrier_eV": {"r²SCAN+rVV10": 6.034, "r²SCAN": 6.017, "PBEsol": 5.594, "LDA": 5.791, "HSE06": 5.947}, "highest_climb_to_pass_the_defect_upwards_and_downwards_eV": {"r²SCAN+rVV10": [6.254, 6.254], "r²SCAN": [6.232, 6.232], "PBEsol": [5.808, 5.808], "LDA": [6.012, 6.012], "HSE06": [6.168, 6.168]}, "agreement": "The methods agree on the sign of the defect's binding energy to the wall, and span 3% of the largest value. The methods agree on the sign of the highest climb to pass the defect, in the harder direction, less the clean wall's barrier, and span 3% of the largest value.", "as_the_wall_passes": {"states": ["defect deep in A", "wall 2.7 Å below the pair's middle", "top of band 1", "wall 0.0 Å below the pair's middle", "top of band 2", "wall 2.7 Å above the pair's middle", "top of band 3", "wall 5.4 Å above the pair's middle", "defect deep in B"], "energies_eV": {"r²SCAN+rVV10": [0.0, 0.043, 5.843, -0.22, 5.843, 0.095, 5.986, 0.013, 0.0], "r²SCAN": [0.0, 0.043, 5.827, -0.215, 5.837, 0.095, 5.966, 0.013, 0.0], "PBEsol": [0.0, 0.038, 5.401, -0.214, 5.422, 0.089, 5.55, 0.011, 0.0], "LDA": [0.0, 0.04, 5.593, -0.221, 5.589, 0.09, 5.746, 0.012, 0.0], "HSE06": [0.0, 0.041, 5.746, -0.221, 5.766, 0.094, 5.897, 0.012, 0.0]}}, "in_r²SCAN+rVV10": {"clean_wall_energy_mJ_per_m2": 257, "single_domain": {"lattice_Å": {"a": 3.104, "c": 4.973}, "change_of_polarisation_as_the_wall_passes_by_Berry_phases_µC_per_cm2": 269.7}, "deep_in_A": {"Mg in place of Al": {"distances_to_the_nearest_counter_ions_Å": [1.99, 1.99, 2.02, 2.08, 3.03], "Bader_charge": 1.7}, "O in place of N": {"distances_to_the_nearest_counter_ions_Å": [1.89, 1.89, 1.91, 2.08, 3.18], "Bader_charge": -1.79}, "from_the_first_part_to_the_second_Å": [-0.64, 0.0, -1.98], "furthest_move_of_a_host_atom": "N, by 0.12 Å"}, "deep_in_B": {"Mg in place of Al": {"distances_to_the_nearest_counter_ions_Å": [1.99, 1.99, 2.02, 2.08, 3.03], "Bader_charge": 1.7}, "O in place of N": {"distances_to_the_nearest_counter_ions_Å": [1.89, 1.89, 1.91, 2.08, 3.18], "Bader_charge": -1.79}, "from_the_first_part_to_the_second_Å": [0.64, 0.0, -1.98], "furthest_move_of_a_host_atom": "N, by 0.13 Å"}, "at_the_lowest_of_the_wall's_places": {"Mg in place of Al": {"distances_to_the_nearest_counter_ions_Å": [1.98, 1.98, 2.06, 2.07, 2.97], "Bader_charge": 1.7}, "O in place of N": {"distances_to_the_nearest_counter_ions_Å": [1.86, 1.86, 1.96, 2.06, 3.14], "Bader_charge": -1.78}, "from_the_first_part_to_the_second_Å": [0.03, 0.0, -2.06], "furthest_move_of_a_host_atom": "N, by 0.13 Å"}}, "from_the_last_filled_level_to_the_first_empty_one_on_the_k-mesh_deep_in_A_deep_in_B_and_at_the_lowest_place_eV": {"r²SCAN+rVV10": [5.1, 5.1, 5.08], "HSE06": [5.85, 5.85, 5.84], "with_the_walls_and_no_defect": {"r²SCAN+rVV10": 5.18, "HSE06": 5.93}}, "structure_in_r²SCAN+rVV10": {"about": "The atoms within 3.9 Å of the first-named part of the defect at the lowest of the wall's places, in Å from it.", "atoms": ["Mg 0.000 0.000 0.000", "N -0.559 1.663 0.910", "N -0.559 -1.663 0.910", "O 0.029 0.000 -2.060", "N 2.070 0.000 -0.077", "Al 1.980 0.000 -1.895", "N -2.965 0.000 -0.017", "Al -2.405 1.574 0.864", "Al -2.405 -1.575 0.864", "Al 0.068 1.566 2.650", "Al 0.068 -1.566 2.650", "Al 2.559 1.545 0.833", "Al 2.559 -1.546 0.833", "Al 0.066 3.118 0.006", "Al 0.066 -3.118 0.006", "Al -0.606 1.585 -2.804", "Al -0.606 -1.585 -2.804", "N -0.518 0.000 3.540", "N -0.026 3.085 -1.893", "N -0.026 -3.086 -1.893", "Al -3.106 0.000 -1.888", "N 1.971 1.551 2.637", "N 1.971 -1.551 2.637", "N 1.990 3.111 -0.024", "N 1.990 -3.112 -0.024"]}, "run_times": ["r²SCAN+rVV10 relaxation of the unit cell in our DFT code, with starts or steps proposed by the learned potential PET-MAD, and its Berry phases (4 atoms): 26 s on 8 vCPUs (AMD EPYC).", "r²SCAN+rVV10 relaxations and elastic bands of a clean wall in our DFT code, with starts or steps proposed by the learned potential PET-MAD (36 atoms): 259 s on 8 vCPUs (AMD EPYC).", "r²SCAN+rVV10 single points in our DFT code, with a search for lower electronic states (36 atoms): 39 s on 8 vCPUs (AMD EPYC).", "r²SCAN+rVV10 relaxations and elastic bands of the clean wall in the defect's cell, in our DFT code, with starts or steps proposed by the learned potential PET-MAD (432 atoms): 4,038 s on 32 vCPUs (AMD EPYC).", "r²SCAN+rVV10 relaxations of the defect with the wall at one place, in our DFT code, with starts or steps proposed by the learned potential PET-MAD, 6 runs (432 atoms): 393 to 1,461 s each on 16 vCPUs (AMD EPYC, Intel Xeon).", "r²SCAN+rVV10 relaxations in our DFT code, where the defect's forms at the wall's places differed, from each other's: 12 s on 16 vCPUs (Intel Xeon).", "r²SCAN+rVV10 elastic bands of one step of the wall, in our DFT code, with starts or steps proposed by the learned potential PET-MAD, 3 runs (432 atoms): 4,726 to 12,122 s each on 16 vCPUs (AMD EPYC, Intel Xeon 6975P-C).", "r²SCAN+rVV10 single points in our DFT code, with a search for lower electronic states, 2 runs (432 atoms): 626 to 1,705 s each on 16 vCPUs (AMD EPYC, Intel Xeon 6975P-C).", "r²SCAN relaxation of the unit cell in our DFT code, with starts or steps proposed by the learned potential PET-MAD, and its Berry phases (4 atoms): 22 s on 8 vCPUs (AMD EPYC).", "r²SCAN single points in our DFT code, with a search for lower electronic states, 2 runs (432 atoms): 438 to 1,925 s each on 16 vCPUs (AMD EPYC, Intel Xeon 6975P-C).", "PBEsol relaxation of the unit cell in our DFT code, with starts or steps proposed by the learned potential PET-MAD, and its Berry phases (4 atoms): 20 s on 8 vCPUs (AMD EPYC).", "PBEsol single points in our DFT code, with a search for lower electronic states, 2 runs (432 atoms): 320 to 1,626 s each on 16 vCPUs (AMD EPYC, AMD EPYC 9755).", "LDA relaxation of the unit cell in our DFT code, with starts or steps proposed by the learned potential PET-MAD, and its Berry phases (4 atoms): 17 s on 8 vCPUs (AMD EPYC).", "LDA single points in our DFT code, with a search for lower electronic states, 2 runs (432 atoms): 318 to 1,481 s each on 16 vCPUs (AMD EPYC, AMD EPYC 9755).", "HSE06 relaxation of the unit cell in our DFT code, with starts or steps proposed by the learned potential PET-MAD (4 atoms): 19 s on 8 vCPUs (AMD EPYC).", "HSE06 single points in our DFT code, with a search for lower electronic states (432 atoms): 184 s on one H200.", "HSE06 single points in our DFT code, with a search for lower electronic states (432 atoms): 396 s on one H100."]}